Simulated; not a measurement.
{"fragment": "NH", "formula": "HN", "face": "Ru(10-15)", "about": "Part of a network of reactions for the thermal atomic layer deposition of Ru on itself. The slab was cut from the crystal at rev-vdW-DF2's lattice (a = 2.711, c = 4.276 Å), and is 7.2 Å thick, with its lowest 50% of atoms held. It has narrow (0001) terraces, between steps of both close-packed sorts. In rev-vdW-DF2's tests of this slab with Cl, CO and an adatom, a finer k-mesh than the energies' moved an energy of adsorption by up to 0.01 eV (0.6%), a wider cell (where the site was the same) by 0.01 eV (0.6%), and more held layers by 0.13 eV (7.0%), where the percentages are of those energies' mean size.", "method": "Plane-wave PAW DFT. rev-vdW-DF2 made the structures and vibrations, from starts that learned potentials proposed, and r²SCAN+rVV10, optB88-vdW and RPBE are single points on those structures. optB88-vdW is close kin to rev-vdW-DF2, so their agreement shows little, and RPBE has no dispersion, so it binds large fragments too weakly. A star marks what is adsorbed. Each fragment is alone in its cell on a clean face, where a film that grows is crowded and rough. Energies are electronic, with no zero-point energy unless they say so. The slab is Ru80, with its lowest 40 atoms held, in a cell of 1.35 nm² by 22.5 Å, with a dipole correction. Its k-mesh is 2×2 shifted for structures and 3×3 for energies, which are extrapolated from a Gaussian smearing of 0.2 eV. Each energy had a search for lower electronic states. rev-vdW-DF2's also tested for a magnet, and the other methods have spin only where it found one. Free molecules and solids were relaxed in rev-vdW-DF2 too, in cells and meshes of their own, and each method has one cutoff for them and the slab. Atoms count as bonded within 1.22 times the sum of their covalent radii plus 0.1 Å, and hollows of different stacking aren't told apart. Wavenumbers are with the slab held still, so by the reduced mass the stretch of a bond to one of its atoms is too low, by up to about half where that atom is much the lighter.", "search": "The learned potential PET-MAD relaxed 32 starts, which were made by docking it at random sites. It then tried 16 changes to the lowest. Another learned potential relaxed 48 more starts. DFT relaxed 4 of the proposed structures.", "known_errors": ["Against 9 binding energies of H, O and small molecules on Ru, Rh and Ir, derived from measurements, the mean absolute error was 0.33 eV (29% of the mean size) in rev-vdW-DF2, 0.49 (43%) in r²SCAN+rVV10, 0.33 (29%) in optB88-vdW and 0.29 (25%) in RPBE. In rev-vdW-DF2, all of them were too strong. RPBE's error is mostly that of NH₃ and two alkanes, which it binds too weakly or not at all. In rev-vdW-DF2, 7 differences between them of over 0.2 eV (0.61 on average) were 25% off, and 100% had the right sign. So rev-vdW-DF2 missed our pass mark (0.2 eV and 25%, with differences under 50% off and 85% right in sign). Trends between faces are barely tested. No measured case had a halogen, a precursor or a large ligand, or was on Mo or a compound.", "A random 75 early fragments were searched again, about three times as hard and from another seed. In rev-vdW-DF2 that found a state over 0.1 eV lower (3% of a mean formation energy) in 6 of them, by at most 0.8 eV. The larger ones among them had had about 50 to 65 starts on PET-MAD, where later ones have 112."], "formation_energy_eV": {"reaction": "NH3(g) → NH* + H2(g)", "rev-vdW-DF2": -0.7, "r²SCAN+rVV10": -0.7, "optB88-vdW": -0.66, "RPBE": -0.21, "range": "0.49 eV, 86% of their mean size (0.04 eV without RPBE)", "signs": "agree"}, "in_rev-vdW-DF2": {"bonded": "N to 3 Ru", "bonds_to_the_slab_Å": {"N1–Ru(s)": [2.02, 2.02, 2.05]}, "own_bonds_Å": {"N1–H2": 1.03}, "bader_charge_e": -0.65, "bader_charges_e": {"N1": -1.04, "H2": 0.39}, "work_function_eV": {"clean": 4.87, "with_it": 4.71}, "d_band_centre_of_the_bonded_atoms_when_clean_eV": -1.42, "largest_move_of_a_slab_atom_Å": 0.07, "wavenumbers_cm-1": "316 373 585 642 689 3376", "poses_and_their_eV_above_it_on_the_structures_mesh": [["N to 3 Ru", 0.0], ["N to 3 Ru", 0.03], ["N to 4 Ru", 0.12], ["N to 2 Ru", 0.16]], "structure_Å": "N1 0.00 0.00 1.09; H2 0.35 0.04 2.05; Ru(s) 1.01 0.11 -0.69; Ru(s) -1.19 1.23 0.03; Ru(s) -0.90 -1.46 0.03"}, "run_times": ["a search for a fragment's poses with the learned potential PET-MAD (82 atoms): 79 s on 16 vCPUs (AMD EPYC).", "relaxations with a learned potential, and not DFT (82 atoms): 5 s on one shared H100.", "rev-vdW-DF2 relaxation of a slab, 5 runs (80 to 82 atoms): 45 to 106 s each on 16 vCPUs (AMD EPYC).", "rev-vdW-DF2 single point on a slab, with a search for lower electronic states, 3 runs (80 to 82 atoms): 29 to 1,309 s each on 16 vCPUs (AMD EPYC, Intel Xeon).", "r²SCAN+rVV10 single point on a slab, with a search for lower electronic states, 2 runs (80 to 82 atoms): 156 to 190 s each on 16 vCPUs (AMD EPYC).", "optB88-vdW single point on a slab, with a search for lower electronic states, 2 runs (80 to 82 atoms): 54 to 60 s each on 16 vCPUs (AMD EPYC).", "RPBE single point on a slab, with a search for lower electronic states, 2 runs (80 to 82 atoms): 37 to 55 s each on 16 vCPUs (AMD EPYC, Intel Xeon).", "rev-vdW-DF2 force constants of an adsorbate by finite differences in the DFT code (82 atoms): 279 s on 16 vCPUs (Intel Xeon)."]}